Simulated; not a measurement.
{"material": "Bi(0001) on BaO-ended BaSnO₃(001) (cubic perovskite structure)", "family": "metal films on oxides and halides", "design": {"metal": "Bi(0001)", "substrate": "BaSnO3(001):BaO"}, "interface": "Bi(0001) on BaO-ended BaSnO₃(001) (cubic perovskite structure)", "metal_structure": "α-arsenic", "model": "A clean film on a clean face, at 0 K. It is strained to a common cell with at least six of its atoms to a layer, and never to a smaller one or a multiple of that, even where the two lattices match, so it usually meets the face at many different sites. The work of adhesion is the work to part them, or twice the metal's surface energy if that is less. The contact angle follows from it by the Young–Dupré equation.", "method": "r²SCAN+rVV10 with PAW at 450 eV, in the DFT code. The learned potential PET-MAD searched for the face's reconstruction and the film's placing, and DFT relaxed the lowest that it found, with the ceramic's lower half held and the film's outer layers rigid. There is no dipole correction. The metal's surface energy is for the film's own strain, by r²SCAN+rVV10, with its own PAW datasets and a smooth cutoff centred on 330 eV. The crystal was strained in the plane as the film is, and its planes' spacing was relaxed. A slab of eight such planes, with one cell in the plane and so no room to reconstruct, was relaxed along its normal, and counted from that crystal. Left free, its planes had moved sideways by under 0.5 Å. With no strain that method gives 0.31 J/m², against 0.31 at 450 eV in the DFT code. Each material's crystal, the ceramic's surface energy and an insulator's band edges were calculated once beforehand, and aren't among this design's timed runs. The crystals and edges are from the DFT code, and a surface energy whose method isn't given above is from the DFT code.", "check_against_measurements": {"summary": "The work of adhesion was compared with published wetting, mostly read at second hand (Harding 1970, Ogino 1973, Li 1992, Gladkikh 2015, and others). Nearly all is of liquid drops, whose works were divided by 0.78, the median ratio of the liquids' measured tensions to the calculated surface energies. On 46 pairs, changes were 0.73 J/m² off, against 0.84 for predicting none, but changes of substrate alone were no better than predicting none, and Fe, Co and Ni on silica came out about 1 J/m² too low. So the least change is supported only for a change of metal. A single contact angle, fitted to all pairs, does better, at 0.60. Pairs that reacted in the laboratory were left out, though some are allowed here, such as Ti on MgO. The angle was not scored, and the height and the barrier are unchecked. Three pairs that were found later, on Y₂O₃ and BaTiO₃, were missed by 0.4 to 0.6 J/m², and leave those figures nearly as they are. Only 16 of the listed crystals were compared, so the rest are unchecked, as are films of Sb, Bi and compounds.", "properties": {"work of adhesion": {"bar": "missed, with an error in a change of 0.73 J/m² where at most 0.45 was allowed, and 73% of signs right where 80% were needed", "least_change_taken_as_resolved": "0.8 J/m²"}}, "failed": {"a work of adhesion's change between two substrates": "an error in a change of 0.68 J/m², against a bar of 0.45 and 0.60 for predicting no change"}}, "warnings": ["A barrier below about 1 eV may be no barrier at all, since r²SCAN's Fermi level stops near its own conduction edge, which lies up to 0.8 eV below HSE06's.", "There is no spin–orbit coupling, which weakens the bonds of metallic bismuth, and lowers the conduction edge of a compound of lead or bismuth."], "caution": "Some of these results are doubtful; see the notes after them.", "work_of_adhesion_J_per_m2": 0.4, "work_to_part_J_per_m2": 0.4, "work_to_part_before_sides_relax_J_per_m2": 0.46, "work_to_part_by_PET_MAD_J_per_m2": 0.21, "given_back_as_sides_relax_J_per_m2": {"film": 0.03, "ceramic": 0.03}, "contact_angle_degrees": 84, "metal_surface_energy_J_per_m2": 0.36, "ceramic_surface_energy_mean_of_both_faces_J_per_m2": 1.4, "first_layer_above_highest_ceramic_atom_angstrom": 2.73, "first_layer_to_nearest_ceramic_atom": {"Bi–Ba": {"least_angstrom": 3.67, "mean_angstrom": 3.76, "film_atoms": 7, "film_atoms_near_the_least": 7, "near_means_within_angstrom": 0.35}, "Bi–O": {"least_angstrom": 2.49, "mean_angstrom": 2.99, "film_atoms": 7, "film_atoms_near_the_least": 3, "near_means_within_angstrom": 0.35}, "Bi–Sn": {"least_angstrom": 4.59, "mean_angstrom": 4.97, "film_atoms": 7, "film_atoms_near_the_least": 3, "near_means_within_angstrom": 0.35}}, "in_the_top_angstrom_of_a_cell_of_the_bare_face": "1 O and 1 Ba", "area_angstrom2": 135.7, "film_principal_strains": [0.0519, 0.0411], "angle_as_laid_between_film_shortest_in_plane_bond_and_face_shortest_repeat_degrees": 0.0, "k_mesh": [3, 2, 1], "electron_barrier_with_HSE06_edges_eV": 0.47, "ceramic_HSE06_gap_on_its_mesh_eV": 2.64, "barrier_range_over_the_middle_atoms_eV": 0.36, "barrier_definition": "The bulk's HSE06 conduction edge, lined up on the electrostatic potential at the slab's middle atoms, less the slab's r²SCAN+rVV10 Fermi level. The range is the span of those atoms' line-ups. That span is between single sites of a thin, relaxed slab, and isn't the mean's error. In 173 test designs the innermost atoms alone moved the mean by at most about 0.25 eV.", "bulk_HSE06_and_r2SCAN_edges_seconds_on_16_CPUs": 5, "crystals": ["Bi is indexed in R-3m, with a = 4.521 Å, c = 12.034 Å, as DFT relaxed it. It started from the Crystallography Open Database's entry 9009658, which PET-MAD relaxed first."], "structure_relaxed_by_PET_MAD": {"cell_angstrom": [[-8.237, 0.0, 0.0], [-4.118, -16.473, 0.0], [0.0, 0.0, 29.555]], "elements": ["Ba", "Ba", "Ba", "Ba", "Ba", "Ba", "Ba", "Ba", "O", "O", "O", "O", "O", "O", "O", "O", "Sn", "Sn", "Sn", "Sn", "Sn", "Sn", "Sn", "Sn", "O", "O", "O", "O", "O", "O", "O", "O", "O", "O", "O", "O", "O", "O", "O", "O", "Ba", "Ba", "Ba", "Ba", "Ba", "Ba", "Ba", "Ba", "O", "O", "O", "O", "O", "O", "O", "O", "Sn", "Sn", "Sn", "Sn", "Sn", "Sn", "Sn", "Sn", "O", "O", "O", "O", "O", "O", "O", "O", "O", "O", "O", "O", "O", "O", "O", "O", "Bi", "Bi", "Bi", "Bi", "Bi", "Bi", "Bi", "Bi", "Bi", "Bi", "Bi", "Bi", "Bi", "Bi", "Bi", "Bi", "Bi", "Bi", "Bi", "Bi", "Bi", "Bi", "Bi", "Bi", "Bi", "Bi", "Bi", "Bi", "Bi", "Bi", "Bi", "Bi", "Bi", "Bi", "Bi", "Bi", "Bi", "Bi", "Bi", "Bi", "Bi", "Bi"], "positions_angstrom": [[-8.174, -12.306, 11.536], [-8.285, -8.3, 11.56], [-8.315, -4.138, 11.579], [-4.166, -12.288, 11.559], [-4.056, -8.283, 11.533], [-4.032, -4.145, 11.547], [-8.15, -16.447, 11.548], [-4.197, -16.45, 11.58], [-6.181, -14.416, 11.643], [-6.178, -10.306, 11.646], [-6.18, -6.166, 11.833], [-10.299, -14.415, 11.834], [-10.296, -10.279, 11.645], [-2.063, -6.169, 11.643], [-2.058, -2.056, 11.639], [-6.208, -2.055, 11.845], [-6.172, -14.405, 9.607], [-6.175, -10.284, 9.599], [-6.179, -6.176, 9.617], [-10.297, -14.413, 9.617], [-10.292, -10.305, 9.599], [-2.054, -6.184, 9.606], [-2.056, -2.058, 9.606], [-6.181, -2.058, 9.617], [-8.259, -14.422, 9.652], [-8.234, -10.296, 9.596], [-8.213, -6.168, 9.656], [-4.094, -14.422, 9.656], [-4.116, -10.294, 9.595], [-4.14, -6.169, 9.651], [-4.148, -2.058, 9.661], [-8.211, -2.058, 9.651], [-6.174, -12.353, 9.591], [-6.175, -8.213, 9.663], [-6.174, -4.113, 9.726], [-10.293, -12.376, 9.662], [-2.055, -8.236, 9.59], [-2.059, -4.117, 9.584], [-2.059, 0.002, 9.584], [-6.174, -0.002, 9.727], [-8.237, -12.355, 7.528], [-8.237, -8.237, 7.528], [-8.237, -4.118, 7.528], [-4.118, -12.355, 7.528], [-4.118, -8.237, 7.528], [-4.118, -4.118, 7.528], [-4.118, 0.0, 7.528], [0.0, 0.0, 7.528], [-6.178, -14.414, 7.528], [-6.178, -10.296, 7.528], [-6.178, -6.177, 7.528], [-10.296, -14.414, 7.528], [-10.296, -10.296, 7.528], [-2.059, -6.177, 7.528], [-2.059, -2.059, 7.528], [-6.178, -2.059, 7.528], [-6.177, -14.414, 5.517], [-6.177, -10.296, 5.517], [-6.177, -6.178, 5.517], [-10.296, -14.414, 5.517], [-10.296, -10.296, 5.517], [-2.059, -6.178, 5.517], [-2.059, -2.06, 5.517], [-6.177, -2.06, 5.517], [-8.236, -14.414, 5.5], [-8.236, -10.296, 5.5], [-8.236, -6.178, 5.5], [-4.118, -14.414, 5.5], [-4.118, -10.296, 5.5], [-4.118, -6.178, 5.5], [-4.118, -2.059, 5.5], [-8.236, -2.059, 5.5], [-6.177, -12.355, 5.5], [-6.177, -8.237, 5.5], [-6.177, -4.119, 5.5], [-10.295, -12.355, 5.5], [-10.295, -8.237, 5.5], [-2.059, -4.119, 5.5], [-2.059, -0.0, 5.5], [-6.177, -0.0, 5.5], [-6.136, -6.599, 14.142], [-2.127, -4.401, 14.701], [-6.058, -2.051, 14.119], [-6.248, -11.411, 14.645], [-10.372, -9.136, 14.648], [-6.24, -16.151, 14.699], [-10.255, -13.976, 14.138], [-7.58, -8.977, 15.969], [-3.479, -6.755, 16.103], [-7.472, -4.34, 15.769], [-7.598, -13.789, 16.093], [-3.457, -11.57, 15.97], [-3.371, -2.036, 16.189], [-11.585, -16.225, 15.768], [-9.046, -6.759, 18.431], [-4.928, -4.406, 18.431], [-0.809, -2.052, 18.431], [-9.046, -11.465, 18.431], [-4.928, -9.112, 18.431], [-9.046, -16.172, 18.431], [-4.928, -13.819, 18.431], [-6.3, -6.759, 20.044], [-2.182, -4.406, 20.044], [-6.3, -2.052, 20.044], [-6.3, -11.465, 20.044], [-10.419, -9.112, 20.044], [-6.3, -16.172, 20.044], [-10.419, -13.819, 20.044], [-7.673, -9.112, 22.442], [-3.555, -6.759, 22.442], [-7.673, -4.406, 22.442], [-7.673, -13.819, 22.442], [-3.555, -11.465, 22.442], [-3.555, -2.052, 22.442], [-11.791, -16.172, 22.442], [-9.046, -6.759, 24.055], [-4.928, -4.406, 24.055], [-0.809, -2.052, 24.055], [-9.046, -11.465, 24.055], [-4.928, -9.112, 24.055], [-9.046, -16.172, 24.055], [-4.928, -13.819, 24.055]]}, "structure_relaxed_by_DFT": {"cell_angstrom": [[-8.237, 0.0, 0.0], [-4.118, -16.473, 0.0], [0.0, 0.0, 29.555]], "elements": ["Ba", "Ba", "Ba", "Ba", "Ba", "Ba", "Ba", "Ba", "O", "O", "O", "O", "O", "O", "O", "O", "Sn", "Sn", "Sn", "Sn", "Sn", "Sn", "Sn", "Sn", "O", "O", "O", "O", "O", "O", "O", "O", "O", "O", "O", "O", "O", "O", "O", "O", "Ba", "Ba", "Ba", "Ba", "Ba", "Ba", "Ba", "Ba", "O", "O", "O", "O", "O", "O", "O", "O", "Sn", "Sn", "Sn", "Sn", "Sn", "Sn", "Sn", "Sn", "O", "O", "O", "O", "O", "O", "O", "O", "O", "O", "O", "O", "O", "O", "O", "O", "Bi", "Bi", "Bi", "Bi", "Bi", "Bi", "Bi", "Bi", "Bi", "Bi", "Bi", "Bi", "Bi", "Bi", "Bi", "Bi", "Bi", "Bi", "Bi", "Bi", "Bi", "Bi", "Bi", "Bi", "Bi", "Bi", "Bi", "Bi", "Bi", "Bi", "Bi", "Bi", "Bi", "Bi", "Bi", "Bi", "Bi", "Bi", "Bi", "Bi", "Bi", "Bi"], "positions_angstrom": [[-8.213, -12.34, 11.542], [-8.268, -8.273, 11.547], [-8.293, -4.138, 11.556], [-4.149, -12.318, 11.546], [-4.094, -8.252, 11.541], [-4.064, -4.131, 11.549], [-8.183, -16.46, 11.55], [-4.174, -16.453, 11.557], [-6.173, -14.41, 11.629], [-6.174, -10.287, 11.639], [-6.173, -6.175, 11.713], [-10.289, -14.416, 11.719], [-10.292, -10.305, 11.638], [-2.055, -6.182, 11.629], [-2.054, -2.059, 11.627], [-6.179, -2.059, 11.721], [-6.176, -14.406, 9.605], [-6.178, -10.287, 9.603], [-6.178, -6.175, 9.62], [-10.296, -14.417, 9.619], [-10.296, -10.305, 9.603], [-2.058, -6.185, 9.604], [-2.057, -2.059, 9.606], [-6.179, -2.059, 9.622], [-8.247, -14.418, 9.61], [-8.236, -10.296, 9.588], [-8.225, -6.174, 9.608], [-4.106, -14.418, 9.61], [-4.118, -10.296, 9.588], [-4.129, -6.173, 9.61], [-4.133, -2.059, 9.617], [-8.222, -2.059, 9.613], [-6.179, -12.35, 9.581], [-6.178, -8.224, 9.606], [-6.177, -4.115, 9.641], [-10.296, -12.368, 9.607], [-2.061, -8.242, 9.581], [-2.062, -4.12, 9.576], [-2.061, 0.002, 9.576], [-6.177, -0.003, 9.642], [-8.237, -12.355, 7.528], [-8.237, -8.237, 7.528], [-8.237, -4.118, 7.528], [-4.118, -12.355, 7.528], [-4.118, -8.237, 7.528], [-4.118, -4.118, 7.528], [-4.118, 0.0, 7.528], [0.0, 0.0, 7.528], [-6.178, -14.414, 7.528], [-6.178, -10.296, 7.528], [-6.178, -6.177, 7.528], [-10.296, -14.414, 7.528], [-10.296, -10.296, 7.528], [-2.059, -6.177, 7.528], [-2.059, -2.059, 7.528], [-6.178, -2.059, 7.528], [-6.177, -14.414, 5.517], [-6.177, -10.296, 5.517], [-6.177, -6.178, 5.517], [-10.296, -14.414, 5.517], [-10.296, -10.296, 5.517], [-2.059, -6.178, 5.517], [-2.059, -2.06, 5.517], [-6.177, -2.06, 5.517], [-8.236, -14.414, 5.5], [-8.236, -10.296, 5.5], [-8.236, -6.178, 5.5], [-4.118, -14.414, 5.5], [-4.118, -10.296, 5.5], [-4.118, -6.178, 5.5], [-4.118, -2.059, 5.5], [-8.236, -2.059, 5.5], [-6.177, -12.355, 5.5], [-6.177, -8.237, 5.5], [-6.177, -4.119, 5.5], [-10.295, -12.355, 5.5], [-10.295, -8.237, 5.5], [-2.059, -4.119, 5.5], [-2.059, -0.0, 5.5], [-6.177, -0.0, 5.5], [-6.224, -6.654, 14.286], [-2.116, -4.431, 14.642], [-6.209, -2.053, 14.212], [-6.241, -11.386, 14.551], [-10.361, -9.183, 14.557], [-6.234, -16.142, 14.641], [-10.348, -13.921, 14.291], [-7.593, -9.023, 16.015], [-3.532, -6.797, 16.029], [-7.548, -4.372, 15.964], [-7.656, -13.774, 16.021], [-3.481, -11.541, 16.028], [-3.521, -2.05, 16.036], [-11.666, -16.207, 15.966], [-9.037, -6.754, 18.281], [-4.919, -4.4, 18.281], [-0.801, -2.047, 18.281], [-9.037, -11.46, 18.281], [-4.919, -9.107, 18.281], [-9.037, -16.167, 18.281], [-4.919, -13.814, 18.281], [-6.292, -6.754, 19.894], [-2.173, -4.4, 19.894], [-6.292, -2.047, 19.894], [-6.292, -11.46, 19.894], [-10.41, -9.107, 19.894], [-6.292, -16.167, 19.894], [-10.41, -13.814, 19.894], [-7.664, -9.107, 22.292], [-3.546, -6.754, 22.292], [-7.664, -4.4, 22.292], [-7.664, -13.814, 22.292], [-3.546, -11.46, 22.292], [-3.546, -2.047, 22.292], [-11.783, -16.167, 22.292], [-9.037, -6.754, 23.905], [-4.919, -4.4, 23.905], [-0.801, -2.047, 23.905], [-9.037, -11.46, 23.905], [-4.919, -9.107, 23.905], [-9.037, -16.167, 23.905], [-4.919, -13.814, 23.905]]}, "notes_on_the_results": {"warnings": ["To fit the cell, the film's area is enlarged by over 5%. The metal's surface energy is that strained film's. The comparison with measurements used unstrained ones, so it doesn't test this one.", "The work to part, the contact angle and any cap on the work of adhesion are the strained film's too. A thick film or a drop would shed the strain, and its values would need a less strained cell."]}, "run_times": ["search of a film's placings with PET-MAD (122 atoms): 139 s on 16 vCPUs (AMD EPYC).", "r²SCAN+rVV10 relaxation of a slab, 5 runs (42 to 122 atoms): 54 to 432 s each on 16 vCPUs (AMD EPYC, Intel Xeon).", "r²SCAN+rVV10 levels of a slab (122 atoms): 88 s on 16 vCPUs (AMD EPYC).", "r²SCAN+rVV10 relaxation of a metal's crystal and slab, 4 runs (2 atoms): 14 to 35 s each on 16 vCPUs (AMD EPYC, Intel Xeon)."]}